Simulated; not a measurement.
{"formula": "Y2MgRh4As3", "space_group": "P-4m2", "property": "orbital make-up of the electronic states", "method": {"name": "r²SCAN, with Löwdin's projections of the states", "program": "our DFT code", "known_error": "In our tests on 61 crystals, our DFT code and VASP agreed within 0.05 eV on a centre and 1 point on a share nine times in ten, but another choice of orbitals often changes a share by 10 to 60% of itself, and typically moves a centre by 0.1 eV, or by 0.3 for an early metal's d and 0.7 for a metal's p."}, "notes": ["Our DFT code projects the states on free atoms' orbitals, made orthogonal by Löwdin's method, and our own script averages over energy, so counts and shares are approximate.", "A shell's centre is the mean energy of the middle 80% of its filled states, over all its element's atoms, and its marks are the means around their 10% and 90% points. Its count includes its share of the bonds, so a formally empty shell has one too.", "Energies are from the Fermi level, and states are counted down to −12 eV, or −17 for Y 4d, As 4s and As 4p. A shell may have gaps between its marks, so its centre is a mean and needn't be a level. Weight in a distant band can pull a mark far out, and the centre too.", "Densities of states are of both spins, and are converged to about 5%, except beside narrow peaks and in dips. Those at the Fermi level are averaged over about 0.1 eV, so beside a steep edge they take in its tail.", "The rest of the states lies in shells that aren't named, such as most elements' outer s, or in no orbital, as between the atoms. Most metals' empty p shells aren't projected on, so their neighbours' counts and shares take in part of that weight.", "The d shell of Y is wide enough to take in part of the neighbours' states, so its weight in the filled states and at the Fermi level can be too high."], "structure": {"cell": {"a": 3.999, "c": 11.027}, "sites": [["Y", "2g", 0, 0.5, 0.2588], ["Mg", "1a", 0, 0, 0], ["Rh", "1c", 0.5, 0.5, 0.5], ["Rh", "1d", 0, 0, 0.5], ["Rh", "2g", 0, 0.5, 0.8462], ["As", "1b", 0.5, 0.5, 0], ["As", "2g", 0, 0.5, 0.6325]], "relaxed_in": "r²SCAN", "starting_structure": "a calculated one from the Alexandria database"}, "values": {"filled_shells": {"Y 4d": {"electrons_per_atom": 2.0, "centre_eV": -2.8, "lower_mark_eV": null, "upper_mark_eV": -0.4}, "Rh 4d": {"electrons_per_atom": 8.4, "centre_eV": -2.84, "lower_mark_eV": -5.2, "upper_mark_eV": -1.2}, "As 4s": {"electrons_per_atom": 1.5, "centre_eV": -12.2, "lower_mark_eV": -12.8, "upper_mark_eV": -7.7}, "As 4p": {"electrons_per_atom": 3.7, "centre_eV": -4.48, "lower_mark_eV": -6.2, "upper_mark_eV": -1.0}}, "states_at_the_fermi_level_per_eV_per_atom": 0.38, "mean_states_per_eV_per_atom_in_ranges_from_the_fermi_level": {"−1.5 to 0 eV": 0.53, "−0.3 to 0 eV": 0.39, "0 to 0.3 eV": 0.41, "0 to 1.5 eV": 0.44}, "shares_at_the_fermi_level_percent": {"Rh 4d": 37, "Y 4d": 26, "As 4p": 20, "As 4s": 2, "the rest": 15}, "states_at_the_fermi_level_per_eV_per_atom_of_its_element": {"Y 4d": 0.5, "Rh 4d": 0.35, "As 4s": 0.021, "As 4p": 0.26}}, "ground_state": {"method": "r²SCAN", "program": "our DFT code", "energy_above_hull_meV_per_atom": 65, "magnetic_order": "none"}, "notes_on_the_results": {"notes": ["Part of Y 4d lies far down, among the s bands, which pull its lower mark down to −7.9 eV, so that isn't given as a value.", "Within 1.5 eV of the Fermi level the density of states, per eV and atom and averaged over about 0.1 eV, is highest (0.74) at +0.50 eV. Within 1.5 eV of the Fermi level it is lowest (0.30) at the upper end of that range."]}, "run_times": {"this_property": ["Our DFT code, r²SCAN single point with density of states (10 atoms, 324 k-points, 1,734-point k-mesh for the density of states): 35 s on 16 vCPUs (AMD EPYC)."]}}